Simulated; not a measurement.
{"formula": "CuCrTiS4", "space_group": "Imma", "property": "altermagnetism and spin splitting", "method": {"name": "r²SCAN", "program": "dft", "known_error": "Its classing of a given order agreed with a second analysis for all 137 antiferromagnets in our tests, so it is as sure as the calculated order and structure."}, "notes": ["The remaining notes are on the crystal's structure and ground state.", "r²SCAN can give a metal moments that are too large, or that the real one lacks, and can choose the wrong order."], "caution": "The crystal's structure or ground state is in some doubt; see the notes after the results.", "values": {"is_altermagnet": false, "largest_spin_moment_within_a_sphere_μB": 2.72, "best_other_order_less_best_altermagnet_meV_per_magnetic_atom": -26}, "structure": {"cell": {"a": 6.971, "b": 7.095, "c": 9.914}, "sites": [["Cu", "4e", 0, 0.25, 0.6249], ["Cr", "4a", 0, 0, 0], ["Ti", "4c", 0.25, 0.25, 0.25], ["S", "8h", 0, 0.0101, 0.2441], ["S", "8i", 0.2347, 0.25, 0.0054]], "relaxed_in": "r²SCAN", "starting_structure": "a calculated one from the Materials Project"}, "ground_state": {"method": "r²SCAN", "program": "dft", "energy_above_hull_meV_per_atom": 0, "magnetic_order": "antiferromagnetic"}, "notes_on_the_results": {"notes": ["In the calculated order, spins are parallel out to 3.55 Å, and opposed in all of the Cr–Cr pairs at 6.06 Å and in none at 6.97 Å. The real crystal's pattern can be another.", "It isn't an altermagnet, since a translation takes one spin's atoms to the other's, which makes the two spins' bands the same at every k-point. Of the orders that were searched, the best altermagnet lies 26 meV per Cr higher. That compares the best order of each sort on the structure and k-points of the search's rougher runs, and so leaves out what each gains by relaxing.", "The remaining notes are on the crystal's structure and ground state.", "The ground state's bands, in r²SCAN, touch or overlap only slightly, and that functional can close a real gap."]}}